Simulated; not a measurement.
{"material": "amorphous Si₄₈Al₃₂B₂₀ oxide", "nominal_atomic_percent": {"Al": 11.68, "B": 7.3, "O": 63.5, "Si": 17.52}, "how_its_cells_were_made": "The learned potential PET-MAD-S 1.6 cooled 6 melts of about 100 atoms (starting temperature 4100 to 4400 K) at 110 to 120 K/ps, with its pressure corrected to DFT's, to 45% of their starting temperature, and then to 300 K in a few ps. VASP, in r²SCAN+rVV10 without spin, then relaxed each glass's atoms and volume at 0 K. Springs kept the hot anions from pairing. So fast a quench leaves more disorder than a real glass has, and the composition may really crystallise or unmix.", "cell": "Number 2 of 6. One cell's values scatter about the glass's.", "atoms_in_the_cell": {"Al": 11, "B": 7, "O": 61, "Si": 17}, "structure": {"method": "A learned potential's quench, last relaxed in r²SCAN+rVV10 by our DFT code.", "cubic_cell_side_angstrom": 10.963, "positions_angstrom": {"Al": [[10.59, 10.8, 2.13], [7.23, 1.14, 10.55], [9.02, 2.74, 1.39], [4.51, 5.67, 8.72], [9.15, 10.66, 8.0], [6.66, 1.12, 2.78], [10.35, 8.17, 7.41], [0.42, 10.26, 5.6], [0.86, 3.61, 6.02], [1.88, 3.79, 3.55], [3.6, 8.55, 10.13]], "B": [[7.46, 3.94, 6.76], [9.69, 8.23, 9.82], [4.43, 3.71, 10.32], [2.06, 4.38, 9.7], [6.63, 3.71, 9.1], [5.08, 8.6, 8.47], [2.79, 2.17, 9.56]], "O": [[10.71, 0.73, 8.68], [3.37, 4.84, 9.89], [2.48, 4.06, 5.28], [8.61, 0.39, 9.71], [4.57, 3.58, 0.72], [0.63, 2.79, 4.39], [8.7, 4.32, 2.0], [5.77, 10.43, 2.32], [9.75, 2.5, 10.78], [10.74, 0.14, 0.39], [4.07, 9.28, 0.65], [5.54, 4.46, 9.6], [1.17, 8.21, 7.19], [5.36, 2.22, 2.84], [1.2, 10.06, 2.32], [4.36, 5.5, 4.32], [2.14, 7.74, 9.93], [9.38, 8.32, 0.13], [4.09, 2.53, 9.59], [8.22, 7.04, 2.02], [1.81, 3.08, 9.98], [1.51, 8.99, 4.77], [1.46, 0.19, 6.63], [9.25, 9.67, 2.33], [4.26, 9.56, 8.87], [9.26, 8.97, 8.75], [8.03, 0.48, 6.94], [2.28, 6.55, 5.49], [9.32, 5.87, 4.08], [9.44, 7.08, 6.48], [3.77, 8.49, 6.21], [6.76, 5.48, 3.4], [5.36, 7.74, 3.04], [4.06, 5.37, 7.08], [4.81, 7.35, 9.18], [7.38, 0.91, 4.31], [10.81, 0.2, 4.21], [3.91, 0.97, 1.06], [1.04, 2.65, 7.39], [7.18, 4.35, 8.03], [6.98, 2.59, 9.68], [10.77, 4.91, 6.1], [1.16, 5.21, 2.96], [2.79, 2.84, 2.51], [1.17, 5.26, 9.2], [9.36, 2.13, 5.33], [5.73, 9.6, 4.87], [0.87, 6.19, 0.59], [7.62, 1.58, 1.32], [6.01, 8.68, 7.48], [6.0, 10.93, 10.72], [8.14, 4.78, 5.97], [10.0, 1.73, 2.55], [6.99, 2.75, 6.28], [2.36, 1.01, 9.0], [5.99, 7.09, 5.46], [10.69, 7.52, 2.42], [2.24, 7.57, 2.56], [3.57, 9.67, 3.41], [10.6, 7.29, 9.31], [10.1, 9.79, 6.65]], "Si": [[4.16, 2.43, 1.81], [7.87, 1.49, 5.72], [2.1, 9.08, 3.13], [1.01, 6.57, 2.16], [1.19, 1.13, 7.88], [5.13, 9.32, 3.39], [10.37, 1.75, 4.14], [9.36, 8.17, 1.77], [9.44, 5.69, 5.69], [10.06, 1.02, 10.24], [2.22, 8.05, 6.02], [8.3, 5.63, 2.85], [5.65, 6.44, 4.0], [3.39, 5.38, 5.62], [4.86, 10.66, 0.81], [5.4, 8.5, 6.01], [0.99, 6.66, 10.02]]}}, "density": {"method": "The volume that VASP's r²SCAN+rVV10 gave after the learned potential's quench.", "known_error": "It was 4% from the measured density (root mean square) in 45 oxide glasses and dense films.", "g_per_cm3": 2.3}, "thermal_conductivity": {"method": "Calculated by the harmonic theory of Allen and Feldman, in r²SCAN+rVV10 without spin, by our plane-wave PAW DFT code. That relaxed the cell's atoms again at its volume, to 0.003 eV/Å, and found its force constants by perturbation theory, at 500 eV and Γ. They were interpolated to 4×4×4 wavevectors, with the long-ranged forces of the Born charges. A mode's diffusivity sums its couplings to the others by the heat flux, and we gave that sum's delta function a Gaussian's standard deviation of 1.7 meV, which is four spacings of the lower half of the modes. The modes have Bose–Einstein statistics, and the structure is frozen at every temperature. Anharmonicity, the long free paths of sound waves, any electrons' heat and a film's interfaces are left out.", "known_error": "It usually reads low, and it failed its check on films. For about 55 bulk oxide glasses at room temperature, it gave a median 0.8 of the measured value, and 0.65 to 1.1 for eight in ten. About a quarter of those were measured as diffusivities, which we multiplied by our own heat capacities. For 19 oxide and nitride films the median was 0.8 too, but that range was 0.5 to 1.6, and it predicted the changes between one laboratory's films no better than assuming none. In–Zn and In–Ga–Zn oxides read 0.45 to 0.75, and no oxide of Hf or Zr could be checked. Other temperatures are nearly unchecked, and the cold values can be much lower still, as Si₃N₄'s was at 100 K.", "at_300_k_w_per_m_k": 0.808, "along_x_y_and_z_at_300_k_w_per_m_k": [0.637, 0.835, 0.951], "by_temperature_w_per_m_k": {"100 K": 0.388, "150 K": 0.546, "200 K": 0.66, "250 K": 0.744, "300 K": 0.808, "400 K": 0.895, "500 K": 0.949, "600 K": 0.984}}, "dielectric_response": {"method": "Perturbation theory in r²SCAN+rVV10 by our DFT code, on a shifted 2×2×2 mesh, with the ions' part from the harmonic modes at Γ. One soft mode can dominate that part in a cell.", "known_error": "These weren't themselves checked against measurements. In 356 oxide cells both constants were a median 2% above those of a method in VASP, whose static constant erred by about 25% against measured oxides. That one was 1.6 to 1.8 times too high for five of nine films with much La or Zr, and only 0.4 to 0.6 of the four highest measured constants, those of Nb₂O₅, SrTa₂O₆, LaLuO₃ and a bismuth borate.", "electronic_dielectric_constant": 2.25, "static_dielectric_constant": 4.41, "mean_born_charges_e": {"Al": 2.71, "B": 2.15, "O": -1.61, "Si": 3.13}}, "run_times": ["r²SCAN+rVV10 relaxation, perturbation theory with a field and Allen–Feldman sums in our DFT code (96 atoms): 360 s on 16 vCPUs (AMD EPYC)."]}